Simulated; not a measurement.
{"material": "Au(001) on Pt-ended PtCoO₂(0001) (delafossite structure)", "family": "metal films on metallic oxides", "design": {"metal": "Au(001)", "substrate": "PtCoO2(0001):Pt"}, "interface": "Au(001) on Pt-ended PtCoO₂(0001) (delafossite structure)", "metal_structure": "fcc", "model": "A clean film on a clean face, at 0 K. It is strained to a common cell with at least six of its atoms to a layer, and never to a smaller one or a multiple of that, even where the two lattices match, so it usually meets the face at many different sites. The work of adhesion is the work to part them, or twice the metal's surface energy if that is less. The contact angle follows from it by the Young–Dupré equation.", "method": "r²SCAN+rVV10 with PAW at 450 eV, in the DFT code. The learned potential PET-MAD searched for the face's reconstruction and the film's placing, and DFT relaxed the lowest that it found, with the ceramic's lower half held and the film's outer layers rigid. There is no dipole correction. Each material's crystal and surface energy, and an insulator's band edges, were calculated once beforehand, and aren't among this design's timed runs.", "check_against_measurements": {"summary": "No measurement of wetting was found for these crystals, so the values are unchecked. On insulating oxides and halides, the same method's changes were 0.73 J/m² off, against 0.84 for predicting none.", "properties": {}}, "warnings": ["This face's ending names its highest atoms, or an ionic crystal's highest cation, which needn't make up its whole outer plane."], "caution": "Some of these results are doubtful; see the notes after them.", "work_of_adhesion_J_per_m2": 2.79, "work_to_part_J_per_m2": 3.95, "work_to_part_before_sides_relax_J_per_m2": 3.99, "work_to_part_by_PET_MAD_J_per_m2": 3.21, "given_back_as_sides_relax_J_per_m2": {"film": 0.02, "ceramic": 0.02}, "contact_angle_degrees": 0, "metal_surface_energy_J_per_m2": 1.39, "ceramic_surface_energy_mean_of_both_faces_J_per_m2": 2.87, "first_layer_above_highest_ceramic_atom_angstrom": 2.34, "first_layer_to_nearest_ceramic_atom": {"Au–Pt": {"least_angstrom": 2.57, "mean_angstrom": 2.64, "film_atoms": 10, "film_atoms_near_the_least": 10, "near_means_within_angstrom": 0.35}, "Au–O": {"least_angstrom": 4.6, "mean_angstrom": 4.62, "film_atoms": 10, "film_atoms_near_the_least": 10, "near_means_within_angstrom": 0.35}, "Au–Co": {"least_angstrom": 5.35, "mean_angstrom": 5.53, "film_atoms": 10, "film_atoms_near_the_least": 10, "near_means_within_angstrom": 0.35}}, "in_the_top_angstrom_of_a_cell_of_the_bare_face": "1 Pt", "area_angstrom2": 82.1, "film_principal_strains": [0.042, -0.0622], "angle_as_laid_between_film_shortest_in_plane_bond_and_face_shortest_repeat_degrees": 15.3, "k_mesh": [3, 3, 1], "crystals": ["PtCoO₂ is indexed in R-3m, with a = 2.811 Å, c = 17.763 Å, as DFT relaxed it. It started from the Materials Project's entry mp-19210, which PET-MAD relaxed first."], "structure_relaxed_by_PET_MAD": {"cell_angstrom": [[-4.217, 7.304, 0.0], [-7.028, -7.304, 0.0], [0.0, 0.0, 29.671]], "elements": ["Pt", "Pt", "Pt", "Pt", "Pt", "Pt", "Pt", "Pt", "Pt", "Pt", "Pt", "Pt", "O", "O", "O", "O", "O", "O", "O", "O", "O", "O", "O", "O", "Co", "Co", "Co", "Co", "Co", "Co", "Co", "Co", "Co", "Co", "Co", "Co", "O", "O", "O", "O", "O", "O", "O", "O", "O", "O", "O", "O", "Pt", "Pt", "Pt", "Pt", "Pt", "Pt", "Pt", "Pt", "Pt", "Pt", "Pt", "Pt", "O", "O", "O", "O", "O", "O", "O", "O", "O", "O", "O", "O", "Co", "Co", "Co", "Co", "Co", "Co", "Co", "Co", "Co", "Co", "Co", "Co", "O", "O", "O", "O", "O", "O", "O", "O", "O", "O", "O", "O", "Au", "Au", "Au", "Au", "Au", "Au", "Au", "Au", "Au", "Au", "Au", "Au", "Au", "Au", "Au", "Au", "Au", "Au", "Au", "Au", "Au", "Au", "Au", "Au", "Au", "Au", "Au", "Au", "Au", "Au", "Au", "Au", "Au", "Au", "Au", "Au", "Au", "Au", "Au", "Au"], "positions_angstrom": [[-6.998, -0.806, 15.391], [-5.655, 1.609, 15.437], [-4.213, 4.058, 15.508], [-5.632, -3.248, 15.395], [-4.203, -0.804, 15.381], [-2.798, 1.631, 15.394], [-8.415, -3.216, 15.416], [-8.482, 1.611, 15.401], [-7.055, 4.025, 15.431], [-1.415, -0.818, 15.392], [-7.044, -5.691, 15.381], [-9.825, -0.796, 15.424], [-7.038, -0.821, 13.301], [-5.618, 1.616, 13.323], [-4.222, 4.058, 13.336], [-5.624, -3.243, 13.299], [-4.223, -0.811, 13.296], [-2.802, 1.615, 13.308], [-8.44, -3.256, 13.312], [-8.424, 1.638, 13.305], [-7.027, 4.072, 13.319], [-1.41, -0.796, 13.306], [-7.016, -5.672, 13.294], [-9.846, -0.802, 13.317], [-8.438, 0.004, 12.356], [-7.021, 2.441, 12.362], [-5.621, 4.874, 12.366], [-7.035, -2.437, 12.349], [-5.628, 0.0, 12.351], [-4.217, 2.437, 12.369], [-9.847, -2.434, 12.368], [-5.617, -4.864, 12.345], [-4.216, -2.432, 12.349], [-2.814, 0.002, 12.345], [-8.434, -4.87, 12.349], [-11.245, 0.005, 12.351], [-8.442, -1.622, 11.388], [-7.031, 0.818, 11.387], [-5.616, 3.251, 11.394], [-7.028, -4.058, 11.38], [-5.627, -1.623, 11.382], [-4.221, 0.817, 11.385], [-2.816, 3.249, 11.391], [-9.837, 0.815, 11.383], [-4.206, -4.055, 11.383], [-2.808, -1.623, 11.384], [-1.404, 0.814, 11.38], [-4.217, 5.682, 11.391], [-8.434, -1.623, 9.377], [-7.028, 0.812, 9.377], [-5.623, 3.246, 9.377], [-7.028, -4.058, 9.377], [-5.623, -1.623, 9.377], [-4.217, 0.812, 9.377], [-2.811, 3.246, 9.377], [-9.84, 0.812, 9.377], [-4.217, -4.058, 9.377], [-2.811, -1.623, 9.377], [-1.406, 0.812, 9.377], [-4.217, 5.681, 9.377], [-8.431, -1.626, 7.394], [-7.025, 0.808, 7.394], [-5.619, 3.243, 7.394], [-7.025, -4.061, 7.394], [-5.619, -1.626, 7.394], [-4.214, 0.808, 7.394], [-2.808, 3.243, 7.394], [-9.836, 0.808, 7.394], [-4.214, -4.061, 7.394], [-2.808, -1.626, 7.394], [-1.402, 0.808, 7.394], [-4.214, 5.678, 7.394], [-7.024, -0.816, 6.388], [-5.619, 1.619, 6.388], [-4.213, 4.054, 6.388], [-5.619, -3.25, 6.388], [-4.213, -0.816, 6.388], [-2.807, 1.619, 6.388], [-8.43, -3.25, 6.388], [-8.43, 1.619, 6.388], [-7.024, 4.054, 6.388], [-1.402, -0.816, 6.388], [-7.024, -5.685, 6.388], [-9.836, -0.816, 6.388], [-8.43, -0.004, 5.5], [-7.024, 2.431, 5.5], [-5.619, 4.865, 5.5], [-7.024, -2.439, 5.5], [-5.619, -0.004, 5.5], [-4.213, 2.431, 5.5], [-9.836, -2.439, 5.5], [-5.619, -4.874, 5.5], [-4.213, -2.439, 5.5], [-2.807, -0.004, 5.5], [-8.43, -4.874, 5.5], [-11.241, -0.004, 5.5], [-11.912, 1.426, 17.891], [-8.58, 3.664, 17.761], [-11.25, 4.45, 17.749], [-13.96, 5.062, 17.748], [-5.36, 5.832, 17.901], [-7.986, 6.64, 17.935], [-10.656, 7.423, 17.794], [-9.219, 0.692, 17.774], [-7.51, 9.528, 17.891], [-5.905, 3.011, 17.774], [-10.755, -0.34, 19.991], [-7.565, 1.84, 19.93], [-10.21, 2.592, 19.93], [-12.866, 3.355, 19.972], [-4.305, 4.046, 20.007], [-7.0, 4.727, 20.0], [-9.672, 5.479, 19.957], [-12.319, 6.236, 19.909], [-6.418, 7.703, 20.057], [-9.118, 8.432, 20.015], [-11.835, 1.488, 22.121], [-8.602, 3.68, 22.121], [-11.272, 4.41, 22.121], [-13.943, 5.141, 22.121], [-5.368, 5.871, 22.121], [-8.039, 6.601, 22.121], [-10.71, 7.332, 22.121], [-9.164, 0.758, 22.121], [-7.477, 9.523, 22.121], [-5.931, 2.949, 22.121], [-10.78, -0.338, 24.171], [-7.547, 1.854, 24.171], [-10.218, 2.584, 24.171], [-12.889, 3.314, 24.171], [-4.314, 4.045, 24.171], [-6.985, 4.775, 24.171], [-9.656, 5.506, 24.171], [-12.327, 6.236, 24.171], [-6.423, 7.697, 24.171], [-9.094, 8.427, 24.171]]}, "structure_relaxed_by_DFT": {"cell_angstrom": [[-4.217, 7.304, 0.0], [-7.028, -7.304, 0.0], [0.0, 0.0, 29.671]], "elements": ["Pt", "Pt", "Pt", "Pt", "Pt", "Pt", "Pt", "Pt", "Pt", "Pt", "Pt", "Pt", "O", "O", "O", "O", "O", "O", "O", "O", "O", "O", "O", "O", "Co", "Co", "Co", "Co", "Co", "Co", "Co", "Co", "Co", "Co", "Co", "Co", "O", "O", "O", "O", "O", "O", "O", "O", "O", "O", "O", "O", "Pt", "Pt", "Pt", "Pt", "Pt", "Pt", "Pt", "Pt", "Pt", "Pt", "Pt", "Pt", "O", "O", "O", "O", "O", "O", "O", "O", "O", "O", "O", "O", "Co", "Co", "Co", "Co", "Co", "Co", "Co", "Co", "Co", "Co", "Co", "Co", "O", "O", "O", "O", "O", "O", "O", "O", "O", "O", "O", "O", "Au", "Au", "Au", "Au", "Au", "Au", "Au", "Au", "Au", "Au", "Au", "Au", "Au", "Au", "Au", "Au", "Au", "Au", "Au", "Au", "Au", "Au", "Au", "Au", "Au", "Au", "Au", "Au", "Au", "Au", "Au", "Au", "Au", "Au", "Au", "Au", "Au", "Au", "Au", "Au"], "positions_angstrom": [[-7.001, -0.805, 15.388], [-5.65, 1.607, 15.428], [-4.216, 4.056, 15.453], [-5.643, -3.243, 15.395], [-4.207, -0.803, 15.363], [-2.789, 1.627, 15.385], [-8.42, -3.212, 15.412], [-8.472, 1.614, 15.396], [-7.062, 4.026, 15.421], [-1.424, -0.816, 15.377], [-7.038, -5.69, 15.368], [-9.827, -0.794, 15.418], [-7.038, -0.823, 13.304], [-5.62, 1.618, 13.325], [-4.223, 4.057, 13.343], [-5.624, -3.246, 13.3], [-4.224, -0.814, 13.29], [-2.806, 1.613, 13.302], [-8.442, -3.258, 13.314], [-8.427, 1.638, 13.308], [-7.027, 4.07, 13.32], [-1.411, -0.799, 13.299], [-7.02, -5.674, 13.29], [-9.848, -0.803, 13.32], [-8.438, 0.002, 12.355], [-7.024, 2.439, 12.359], [-5.623, 4.871, 12.36], [-7.034, -2.437, 12.346], [-5.628, 0.0, 12.348], [-4.219, 2.435, 12.364], [-9.846, -2.436, 12.364], [-5.619, -4.865, 12.342], [-4.218, -2.433, 12.344], [-2.813, 0.002, 12.34], [-8.436, -4.869, 12.346], [-11.246, 0.003, 12.347], [-8.445, -1.623, 11.383], [-7.033, 0.816, 11.382], [-5.619, 3.249, 11.387], [-7.03, -4.058, 11.375], [-5.628, -1.624, 11.375], [-4.224, 0.818, 11.378], [-2.819, 3.249, 11.384], [-9.838, 0.812, 11.378], [-4.209, -4.056, 11.378], [-2.808, -1.626, 11.376], [-1.405, 0.813, 11.373], [-4.218, 5.679, 11.384], [-8.434, -1.623, 9.377], [-7.028, 0.812, 9.377], [-5.623, 3.246, 9.377], [-7.028, -4.058, 9.377], [-5.623, -1.623, 9.377], [-4.217, 0.812, 9.377], [-2.811, 3.246, 9.377], [-9.84, 0.812, 9.377], [-4.217, -4.058, 9.377], [-2.811, -1.623, 9.377], [-1.406, 0.812, 9.377], [-4.217, 5.681, 9.377], [-8.431, -1.626, 7.394], [-7.025, 0.808, 7.394], [-5.619, 3.243, 7.394], [-7.025, -4.061, 7.394], [-5.619, -1.626, 7.394], [-4.214, 0.808, 7.394], [-2.808, 3.243, 7.394], [-9.836, 0.808, 7.394], [-4.214, -4.061, 7.394], [-2.808, -1.626, 7.394], [-1.402, 0.808, 7.394], [-4.214, 5.678, 7.394], [-7.024, -0.816, 6.388], [-5.619, 1.619, 6.388], [-4.213, 4.054, 6.388], [-5.619, -3.25, 6.388], [-4.213, -0.816, 6.388], [-2.807, 1.619, 6.388], [-8.43, -3.25, 6.388], [-8.43, 1.619, 6.388], [-7.024, 4.054, 6.388], [-1.402, -0.816, 6.388], [-7.024, -5.685, 6.388], [-9.836, -0.816, 6.388], [-8.43, -0.004, 5.5], [-7.024, 2.431, 5.5], [-5.619, 4.865, 5.5], [-7.024, -2.439, 5.5], [-5.619, -0.004, 5.5], [-4.213, 2.431, 5.5], [-9.836, -2.439, 5.5], [-5.619, -4.874, 5.5], [-4.213, -2.439, 5.5], [-2.807, -0.004, 5.5], [-8.43, -4.874, 5.5], [-11.241, -0.004, 5.5], [-11.909, 1.41, 17.851], [-8.568, 3.676, 17.733], [-11.261, 4.423, 17.73], [-13.981, 5.043, 17.711], [-5.37, 5.843, 17.864], [-7.999, 6.647, 17.889], [-10.66, 7.444, 17.765], [-9.217, 0.676, 17.746], [-7.499, 9.524, 17.86], [-5.882, 3.036, 17.731], [-10.755, -0.348, 19.907], [-7.567, 1.845, 19.832], [-10.21, 2.59, 19.836], [-12.865, 3.355, 19.885], [-4.307, 4.046, 19.906], [-7.002, 4.728, 19.906], [-9.674, 5.481, 19.865], [-12.318, 6.234, 19.811], [-6.424, 7.7, 19.962], [-9.123, 8.442, 19.923], [-11.835, 1.487, 21.972], [-8.602, 3.678, 21.972], [-11.273, 4.409, 21.972], [-13.944, 5.139, 21.972], [-5.369, 5.869, 21.972], [-8.04, 6.6, 21.972], [-10.711, 7.33, 21.972], [-9.165, 0.756, 21.972], [-7.478, 9.522, 21.972], [-5.932, 2.948, 21.972], [-10.781, -0.339, 24.023], [-7.548, 1.852, 24.023], [-10.219, 2.582, 24.023], [-12.89, 3.313, 24.023], [-4.315, 4.043, 24.023], [-6.986, 4.774, 24.023], [-9.657, 5.504, 24.023], [-12.327, 6.235, 24.023], [-6.424, 7.695, 24.023], [-9.094, 8.426, 24.023]]}, "work_of_adhesion_is_capped": "The calculated work to part is larger than the metal's own work of cohesion, so the work of adhesion is the latter. The work to part is the interface's, and a margin of under about 0.1 J/m² doesn't settle which would break first.", "notes_on_the_results": {"known_limit": "There is no Hubbard U, and no spin unless the metal is a magnet, so the oxide's metal ions at the cut face may be poorly described. "}, "run_times": ["search of a film's placings with PET-MAD (136 atoms): 48 s on 16 vCPUs (AMD EPYC).", "r²SCAN+rVV10 relaxation of a slab, 5 runs (40 to 136 atoms): 65 to 476 s each on 16 vCPUs (AMD EPYC)."]}